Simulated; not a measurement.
{"formula": "Al", "space_group": "P6_3/mmc", "property": "orbital make-up of the electronic states", "method": {"name": "r²SCAN, with Löwdin's projections of the states", "program": "our DFT code", "known_error": "In our tests on 61 crystals, our DFT code and VASP agreed within 0.05 eV on a centre and 1 point on a share nine times in ten, but another choice of orbitals often changes a share by 10 to 60% of itself, and typically moves a centre by 0.1 eV, or by 0.3 for an early metal's d and 0.7 for a metal's p."}, "notes": ["Our DFT code projects the states on free atoms' orbitals, made orthogonal by Löwdin's method, and our own script averages over energy, so counts and shares are approximate.", "A shell's centre is the mean energy of the middle 80% of its filled states, over all its element's atoms, and its marks are the means around their 10% and 90% points. Its count includes its share of the bonds, so a formally empty shell has one too.", "Energies are from the Fermi level, and states are counted down to −17 eV. A shell may have gaps between its marks, so its centre is a mean and needn't be a level. Weight in a distant band can pull a mark far out, and the centre too.", "Densities of states are of both spins, and are converged to about 5%, except beside narrow peaks and in dips. Those at the Fermi level are averaged over about 0.1 eV, so beside a steep edge they take in its tail.", "The rest of the states lies in shells that aren't named, such as most elements' outer s, or in no orbital, as between the atoms.", "The remaining notes are on the crystal's structure and ground state.", "A crystal with this formula and space group has been made, but this one began from another, predicted structure, and needn't have the same arrangement of atoms."], "caution": "The crystal's structure or ground state is in some doubt; see the notes after the results.", "structure": {"cell": {"a": 2.824, "c": 9.253}, "sites": [["Al", "2a", 0, 0, 0], ["Al", "2c", "1/3", "2/3", 0.25]], "relaxed_in": "r²SCAN", "starting_structure": "a calculated one from the Alexandria database"}, "values": {"filled_shells": {"Al 3p": {"electrons_per_atom": 2.1, "centre_eV": -4.52, "lower_mark_eV": -9.1, "upper_mark_eV": -0.8}}, "states_at_the_fermi_level_per_eV_per_atom": 0.35, "mean_states_per_eV_per_atom_in_ranges_from_the_fermi_level": {"−1.5 to 0 eV": 0.35, "−0.3 to 0 eV": 0.35, "0 to 0.3 eV": 0.35, "0 to 1.5 eV": 0.39}, "shares_at_the_fermi_level_percent": {"Al 3p": 67, "the rest": 33}, "states_at_the_fermi_level_per_eV_per_atom_of_its_element": {"Al 3p": 0.24}}, "ground_state": {"method": "r²SCAN", "program": "our DFT code", "energy_above_hull_meV_per_atom": 16, "magnetic_order": "none"}, "notes_on_the_results": {"notes": ["Within 1.5 eV of the Fermi level the density of states, per eV and atom and averaged over about 0.1 eV, is highest (0.44) at +1.00 eV. Within 1.5 eV of the Fermi level it is lowest (0.29) at −1.15 eV.", "The remaining notes are on the crystal's structure and ground state.", "Another structure of this formula, a measured one (COD 9012002) in space group Fm-3m, lies 15 meV per atom below the crystal."]}, "run_times": {"this_property": ["Our DFT code, r²SCAN single point with density of states (4 atoms, 784 k-points, 5,103-point k-mesh for the density of states): 6 s on 4 vCPUs (AMD EPYC)."]}}